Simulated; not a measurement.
{"formula": "BN", "space_group": "F-43m", "property": "relaxed structure and ground state", "method": {"name": "BEEF-vdW", "program": "VASP 6.6.1", "in_general": "The crystal is relaxed with density functional theory in VASP, a plane-wave PAW code, using BEEF-vdW, a nonlocal van der Waals functional that was trained on molecules, solids and surfaces, with spin. DFT starts from a learned potential's guess (PET-MAD or PET-OMat) where that lies near the starting structure, and from the starting structure too where the guess goes far. A few collinear magnetic orders are tried wherever a moment survives, and the relaxation keeps the starting symmetry unless such an order lowers it. All this is at 0 K, for perfectly ordered crystals, without zero-point energy, spin–orbit coupling or a Hubbard U. VASP gives the energies, forces and stresses, and our own optimiser moves the atoms and the cell, with the stress corrected for the finite cutoff."}, "values": {"volume_Å3_per_atom": 5.96, "density_g_per_cm3": 3.46, "formation_energy_eV_per_atom": -1.122, "band_gap_eV": 4.77, "least_direct_gap_eV": 8.94, "magnetic_order": "none"}, "structure": {"cell": {"a": 3.627}, "sites": [["B", "4a", 0, 0, 0], ["N", "4c", 0.25, 0.25, 0.25]], "relaxed_in": "BEEF-vdW", "starting_structure": "a measured one from the Crystallography Open Database", "before_relaxation": {"space_group": "F-43m", "cell": {"a": 3.615}, "sites": [["B", "4a", 0, 0, 0], ["N", "4c", 0.25, 0.25, 0.25]]}}, "measured": ["Measured at an unlisted temperature: a = 3.615 Å (Wyckoff, Crystal Structures, volume 1, 1963; COD 9008834). That crystal was made under high pressure. The relaxed volume is 1.0% larger."], "notes_on_the_results": {"notes": ["Relaxed BN: space group F-43m, 2 atoms in the primitive cell, 5.96 Å³ per atom, 3.46 g/cm³", "Neighbours: B has 4 N at 1.57 Å. N has 4 B at 1.57 Å.", "Formation energy: −1.122 eV per atom, from α-rhombohedral B (space group R-3m) and N₂ molecules.", "Magnetism: no moments survive from a start with parallel spins.", "Band gap (BEEF-vdW): 4.77 eV, indirect, from Γ to X. The least direct gap is 8.94 eV, at Γ."]}, "run_times": {"this_calculation": ["VASP, BEEF-vdW single point, 2 runs (2 atoms): 8 s (12×12×12 k-mesh) and 11 s (7×7×7 k-mesh, spin-polarised, light settings) on 16 vCPUs (AMD EPYC).", "The learned potential PET-OMat, finite-difference Hessian to precondition DFT's relaxation (2 atoms): 6 s on 4 vCPUs (AMD EPYC).", "VASP, BEEF-vdW relaxation (2 atoms, 7×7×7 k-mesh, 3 steps): 14 s on 16 vCPUs (AMD EPYC).", "VASP, BEEF-vdW single point with band energies (2 atoms, 9×9×9 k-mesh, bands at 150 k-points): 17 s on 16 vCPUs (Intel Xeon).", "Together these used 14 vCPU-minutes."]}}